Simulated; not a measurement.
{"formula": "BaAg2SnSeS3", "space_group": "P1", "property": "point defect", "of": {"defect": "F on S's site", "site": ["S", "1a", 0.5612, 0.6531, 0.4849]}, "method": {"name": "DD-RSH-CAM supercell at one k-point, with the atoms held where r²SCAN+rVV10 left them after a search in PBEsol, and corrected for its size", "program": "VASP 6.6.1, with our DFT code for the band gap and the permittivities, our DFT code for the step to the valence-band top, and pydefect 0.10.1 for the correction", "known_error": "Seventeen donors' levels were 0.19 eV from measured ones on average, but the six deeper than 0.1 eV were 0.4 off and the worst 1.7. Any check of this hybrid's levels against measurement, here or in the notes, used r²SCAN's step from the supercell's highest filled level to the valence-band top. None was repeated with the hybrid's own step, which is used here. That step is calculated in our DFT code, and is taken to be the same in VASP."}, "notes": ["Charges from +1 to −1 were calculated, in a supercell of 48 atoms whose images lie 10.9 Å apart. There, at one mean-value k-point, away from Γ, VASP relaxed 14 defect structures with PBEsol, and then, with r²SCAN+rVV10, the best at each charge that the defect held. A relaxation stops, often at its first step in the second functional, once it is predicted to gain under 4 meV more in the first or 8 meV in the second, and that gain is counted. One that runs out of steps may have up to 50 meV left. The size correction (after Kumagai and Oba) uses a static permittivity of 10.1 to 14.6 by axis. Of three sites it is on the one that is lowest at a charge of +1, by 0.07 and 0.18 eV in PBEsol. Its other charges were started only there, and on another site its levels may differ.", "Only the nearest neighbours are listed, so longer bonds may be left out.", "The remaining notes are on the crystal's structure and ground state.", "r²SCAN+rVV10 puts Cu's and Ag's filled d levels too high, so such a compound's gap is typically 0.6 to 1.1 eV too narrow, and can close."], "structure": {"cell": {"a": 6.4, "b": 6.44, "c": 6.487, "alpha": 115.2, "beta": 111.86, "gamma": 101.19}, "sites": [["Ag", "1a", 0, 0, 0], ["Ag", "1a", 0.3861, 0.356, 1.0005], ["Ba", "1a", 0.7019, 0.1931, 0.512], ["Sn", "1a", 0.1956, 0.6853, 0.4907], ["Se", "1a", 0.2312, 0.7214, 0.9069], ["S", "1a", 0.1741, 0.0612, 0.5101], ["S", "1a", 0.5612, 0.6531, 0.4849], ["S", "1a", 0.8306, 0.3162, 0.105]], "relaxed_in": "r²SCAN+rVV10", "starting_structure": "a calculated one from the Open Quantum Materials Database"}, "values": {"host_band_gap_eV": 1.69, "stable_charges": [1, -1], "transition_levels": [{"charges": "+1/-1", "above_valence_band_eV": 0.78, "below_conduction_band_eV": 0.92}]}, "ground_state": {"method": "r²SCAN+rVV10", "program": "our DFT code", "energy_above_hull_meV_per_atom": 4, "magnetic_order": "none"}, "notes_on_the_results": {"notes": ["VASP then ran DD-RSH-CAM on three of the defect's structures and on the perfect cell, with the atoms held. Those are the states that were stable in r²SCAN or might become so, and the hybrid hasn't tested any other charge. The valence-band top is the perfect cell's highest level, moved by DD-RSH-CAM's own step from its k-point to the true top, and the gap of 1.7 eV is DD-RSH-CAM's by our DFT code. These values leave out spin–orbit coupling, which hardly changes the ground state's gap. The step from the perfect cell's highest filled level to the valence-band top is 0.85 eV, by two DD-RSH-CAM runs in our DFT code on r²SCAN+rVV10's structures: the perfect supercell at its one k-point, and the crystal's own cell on a k-mesh. Having only one k-point shifts that level, usually downwards through the exact exchange, and counting the step from it cancels that error. DD-RSH-CAM's share of exact exchange falls from 100% at short range to 16% at long range, which is the inverse of the crystal's electronic permittivity, and is half way between at 0.4 Å.", "As the Fermi level rises through the gap, the defect's charge goes from +1 to −1. (+1/−1) lies 0.78 eV above the valence-band top and 0.92 eV below the conduction-band bottom. It takes more than one electron at once (negative U), and there the charge 0 lies 0.40 eV higher.", "Counting from the valence-band top, the study from r²SCAN+rVV10's energies, in HSE06's gap of 1.2 eV, has (+1/−1) at 0.25 eV. That puts (+1/−1) 0.96 eV below HSE06's conduction-band bottom.", "At a charge of +1, it has 1 Sn at 2.03 Å and 1 Ba at 2.80 Å, where S had 1 Sn at 2.40 Å, 2 Ag at 2.49 to 2.87 Å and 2 Ba at 3.32 Å (of which 2 Ag are now 2.86 to 3.47 Å away and 1 Ba is now 4.15 Å away), and lies 0.8 Å off the site. At a charge of −1, it has 1 Sn at 2.32 Å, 1 Ba at 2.62 Å and 2 Ag at 2.69 to 2.87 Å, where S had 1 Sn at 2.40 Å, 2 Ag at 2.49 to 2.87 Å and 2 Ba at 3.32 Å (of which 1 Ba is now 3.73 Å away and 1 Sn is now 3.39 Å away), and lies 1.6 Å off the site."]}, "run_times": {"this_property": ["Our DFT code, r²SCAN DFPT permittivity and Born charges with their ground state (8 atoms, 5×5×5 k-mesh, further k-points of its own for the field's response): 62 s on 16 vCPUs (AMD EPYC).", "Our DFT code, RPA@r²SCAN dielectric matrix at one q-point with its ground state (8 atoms, 4 k-points, 850 empty bands, 150 eV screening cutoff): 25 s on 16 vCPUs (AMD EPYC).", "Our DFT code, DD-RSH-CAM single point (8 atoms, 100 k-points): 3.5 min on 16 vCPUs (AMD EPYC).", "Our DFT code, DD-RSH-CAM's screened stand-in single point with band energies (8 atoms, 100 k-points, bands at 1 k-point): 6.1 min on 16 vCPUs (AMD EPYC).", "Our DFT code, r²SCAN single point (8 atoms, 4×4×4 k-mesh): 13 s on 4 vCPUs (AMD EPYC).", "Our DFT code, r²SCAN single point (8 atoms, 6×6×6 k-mesh): 13 s on 16 vCPUs (AMD EPYC).", "Our DFT code, r²SCAN single point with band energies (8 atoms, 5×5×5 k-mesh, bands at 373 k-points): 24 s on 16 vCPUs (AMD EPYC).", "Our DFT code, r²SCAN single point with band energies, 2 runs (8 atoms, 5×5×5 k-mesh): 21 s (bands at 15 k-points) and 25 s (bands at 30 k-points) on 4 vCPUs (AMD EPYC).", "Our DFT code, HSE06 single point with band energies (8 atoms, 100 k-points, bands at 2 k-points): 5.1 min on 16 vCPUs (AMD EPYC).", "Our DFT code, r²SCAN single point with band energies (8 atoms, 5×5×5 k-mesh, bands at 4 k-points): 26 s on 4 vCPUs (AMD EPYC).", "Our DFT code, r²SCAN DFPT Γ-point phonons, permittivity and Born charges with their ground state (8 atoms, 5×5×5 k-mesh, further k-points of its own for the field's response): 73 s on 16 vCPUs (AMD EPYC).", "pydefect, finite-size charge corrections, 15 runs: 2 to 4 s each on 4 vCPUs (AMD EPYC), summing to 37 s.", "Our DFT code, DD-RSH-CAM single point of the perfect supercell for the step to the valence-band top (48 atoms, 1 k-point): 19 s on 16 vCPUs (Intel Xeon).", "Our DFT code, DD-RSH-CAM single point with band edges for the step to the valence-band top (8 atoms, 125 k-points): 49 s on 16 vCPUs (Intel Xeon).", "Its runs, timed or not, include those on the perfect crystal, and the semilocal search for the defect's structures."]}}